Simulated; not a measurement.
{"material": "amorphous Ga₂O₃", "defect": "Sb in place of Ga", "method": "These results are calculated by density functional theory, in the hybrid HSE06 unless a key names another functional. The film is modelled by 6 periodic cells, with no surface, which were chosen from 8 for a low energy and a wide gap. First the learned potential PET-MAD-S 1.6 quenched them from the melt at about 50 K/ps, with springs to keep hot anions from pairing. r²SCAN then aged each by keeping whichever of over 100 local disturbances lowered it, and r²SCAN+rVV10 relaxed it to zero stress. Plain r²SCAN then relaxed its atoms once more. Each site is a random Ga atom of a cell. The film only relaxes about the defect, and isn't melted or annealed with it, so an impurity that was there during growth may be bonded otherwise. Our plane-wave PAW DFT code relaxed each charge at fixed volume and spin, first in r²SCAN (500 eV) from distorted starts and from the neighbouring charges' structures, and then in HSE06 (450 eV) from the best of those, at the k-point (¼, ¼, ¼), with Γ too for the band edges. Spin–orbit coupling and zero-point motion are left out. Charged cells have Kumagai and Oba's correction, and vertical levels that of Gake et al., both in our own code, with the film's dielectric constants from perturbation theory in r²SCAN, at Γ in one to three of its cells.", "known_error": "In our tests, mostly on vacancies, H and main-group guests in oxides and nitrides, a site's thermodynamic level in HSE06 moved by 0.05 eV in VASP at the same structures (root mean square), by 0.2 in a cell four times as large, and by 0.2 with 60% more starts, which moved a mean of six sites by 0.1. Most hardly moved, and a few by 1 eV or more. Those starts moved HSE06's vertical levels by 0.4 eV, and formation energies in both HSE06 and r²SCAN by 0.2, apart from two sites in Si₃N₄. Where we compared them, HSE06's gaps of such cells lay from about 1.5 eV under measured ones (SiO₂ and AlN) to about 1 over (Nb₂O₅), so whether a level near an edge is in a real film's gap isn't settled.", "check_against_measurements": "In HSE06, eleven vertical levels in amorphous oxides were 0.9 eV from measured absorption, photoemission and detrapping energies (root mean square), which misses our bar of 0.6, though an absorption also has the attraction that these leave out. The error in a change was 1.2 eV, against 2.1 for predicting none. HSE06's thermodynamic levels in two silicate glasses failed against redox potentials in melts: under 80% of pairs were in order, and changes were worse than predicting none. A melt compensates each charge and these cells don't, and the errors follow the defect's charge, by about 1 eV for each unit.", "definitions": "A level is the Fermi level at which two relaxed charges are equal in energy, whatever barrier lies between them. A vertical level keeps the atoms of its first charge, and has no attraction between electron and hole. Each method's edges are its own highest filled and lowest empty levels of the same cell with nothing added. They can be tail states, and they and the film's own traps can lie on the miscoordinated atoms that a fast quench leaves. U is the level at which a charge gains an electron less that at which it loses one. It is given only at sites where every carrier is on or beside the defect, and the spin on the Sb changes in both steps with no bond between anions made or broken, so its mean needn't be the difference of the mean levels. A carrier counts as spread if under about half of it lies in a sphere of 15 atoms' volume. So small a cell can't hold a shallow, hydrogen-like state. A state with no unpaired electron is spin-restricted. Each method has its own state of each charge, which is the lowest that it found, except that one with a spread carrier has to be 0.7 eV lower to count, and one with a carrier trapped elsewhere 0.5 eV. Charges that weren't tried can be lower, as the film itself can trap further carriers. A bond is any contact within 0.45 Å of the covalent radii's sum that no third atom bridges at over 80°. Formation energies have the Fermi level at the method's own valence edge, and exchange atoms with rhombohedral Sb and α-Ga. They leave out what the glass itself gained, where undoing the defect shows a gain. If the Sb held all the change, its formal valence would be the charge plus 3. An atom's spin or share is that in its Voronoi cell.", "charges_tried": ["+2", "+1", "0", "−1"], "site": "2 of 6", "place_angstrom": [4.14, 4.08, 7.22], "bonds_of_the_Ga_that_was_there_in_r2scan": "O at 1.81, O at 1.82, O at 1.83, O at 1.83 Å", "the_host_cells_atoms_by_number_of_bonds_in_r2scan": {"Ga": {"4": 19, "5": 19, "6": 4}, "O": {"2": 2, "3": 53, "4": 8}}, "structure_before_relaxing_made_from_the_r2scan_host": {"lattice_angstrom": [[10.772, 0.074, 0.26], [0.074, 10.744, 0.221], [0.26, 0.223, 10.659]], "positions_angstrom": {"Ga1": [8.66, 9.15, 8.93], "Ga2": [5.09, 0.14, 0.2], "Ga3": [2.61, 4.61, 4.23], "Ga4": [6.27, 3.37, 10.54], "Ga5": [1.39, 2.46, 10.1], "Ga6": [2.58, 6.67, 6.36], "Ga7": [7.23, 2.0, 4.93], "Ga8": [5.84, 1.56, 8.2], "Ga9": [10.03, 5.46, 1.34], "Ga10": [8.7, 2.37, 1.81], "Ga11": [0.92, 3.1, 2.36], "Ga12": [4.63, 1.23, 5.63], "Ga13": [4.9, 5.85, 9.79], "Ga14": [5.24, 5.26, 2.27], "Ga15": [0.95, 8.96, 5.02], "Ga16": [7.4, 4.46, 7.57], "Ga17": [3.65, 9.39, 5.98], "Ga18": [5.76, 6.94, 7.0], "Ga19": [5.61, 9.08, 8.8], "Ga20": [10.11, 10.98, 7.26], "Ga21": [9.74, 5.95, 9.29], "Ga22": [10.93, 10.79, 10.36], "Ga23": [0.41, 8.39, 1.91], "Ga24": [4.31, 2.28, 2.69], "Ga25": [1.49, 1.57, 4.85], "Ga26": [3.27, 7.55, 3.47], "Ga27": [2.95, 7.79, 0.25], "Ga28": [2.09, 5.26, 9.38], "Ga29": [6.81, 7.63, 3.38], "Ga30": [5.12, 10.07, 3.13], "Ga31": [7.16, 9.95, 5.97], "Ga32": [2.99, 10.2, 9.19], "Ga33": [10.86, 6.23, 4.3], "Ga34": [8.72, 1.88, 9.46], "Ga35": [8.7, 7.21, 5.88], "Ga36": [10.79, 3.38, 7.6], "Ga37": [7.86, 4.56, 4.27], "Ga38": [0.92, 8.17, 8.23], "Ga39": [8.25, 9.91, 1.34], "Ga40": [9.87, 0.3, 3.76], "Ga41": [7.17, 7.0, 0.48], "O42": [4.91, 7.31, 8.68], "O43": [9.12, 5.75, 4.71], "O44": [6.49, 4.9, 9.56], "O45": [9.9, 7.72, 8.8], "O46": [0.0, 9.32, 3.41], "O47": [5.4, 2.18, 4.23], "O48": [10.19, 9.26, 0.9], "O49": [7.25, 8.33, 9.73], "O50": [1.88, 8.6, 6.65], "O51": [7.67, 6.41, 7.15], "O52": [7.63, 8.35, 4.84], "O53": [10.49, 6.78, 2.52], "O54": [9.76, 1.83, 7.86], "O55": [1.87, 6.68, 4.57], "O56": [4.22, 7.48, 5.95], "O57": [7.63, 2.39, 0.34], "O58": [6.4, 0.94, 6.41], "O59": [3.78, 5.7, 3.22], "O60": [2.92, 0.62, 5.48], "O61": [0.81, 2.96, 5.79], "O62": [2.79, 2.83, 3.59], "O63": [4.08, 10.0, 7.77], "O64": [4.41, 2.29, 7.21], "O65": [3.24, 6.23, 10.67], "O66": [2.99, 4.82, 6.01], "O67": [8.68, 9.83, 7.24], "O68": [0.93, 4.59, 3.46], "O69": [6.25, 10.74, 9.34], "O70": [5.49, 6.38, 0.83], "O71": [2.75, 9.14, 4.31], "O72": [7.65, 3.6, 5.84], "O73": [6.44, 10.37, 1.71], "O74": [6.34, 8.75, 7.12], "O75": [7.81, 8.09, 1.88], "O76": [0.24, 10.02, 8.37], "O77": [5.3, 10.18, 4.97], "O78": [8.8, 10.69, 10.13], "O79": [8.27, 0.46, 4.75], "O80": [1.9, 0.68, 9.81], "O81": [10.39, 1.86, 10.51], "O82": [0.31, 10.75, 5.48], "O83": [5.05, 8.21, 3.03], "O84": [5.1, 2.04, 10.06], "O85": [1.62, 6.39, 7.92], "O86": [5.66, 5.04, 6.9], "O87": [9.98, 3.72, 1.88], "O88": [4.32, 9.54, 10.5], "O89": [10.46, 7.62, 5.7], "O90": [0.43, 1.56, 3.26], "O91": [6.69, 5.75, 3.37], "O92": [9.4, 4.57, 8.15], "O93": [3.77, 4.57, 8.93], "O94": [4.09, 0.6, 1.95], "O95": [7.28, 2.7, 8.48], "O96": [0.46, 5.71, 10.17], "O97": [2.0, 8.68, 9.66], "O98": [8.96, 0.56, 2.13], "O99": [8.76, 5.98, 10.94], "O100": [7.85, 2.97, 3.35], "O101": [5.19, 3.55, 1.62], "O102": [2.24, 8.05, 1.91], "O103": [1.3, 3.58, 8.66], "O104": [1.89, 3.05, 0.83], "Sb105": [4.14, 4.08, 7.22]}}, "gap_in_hse06_ev": 3.72, "gap_in_r2scan_ev": 2.51, "levels": [{"charges": "+2/+1", "above_valence_edge_in_hse06_ev": 3.53, "below_conduction_edge_in_hse06_ev": 0.19, "above_valence_edge_in_r2scan_ev": 2.55}, {"charges": "+1/0", "above_valence_edge_in_hse06_ev": 2.0, "below_conduction_edge_in_hse06_ev": 1.72, "above_valence_edge_in_r2scan_ev": 1.08}, {"charges": "0/−1", "above_valence_edge_in_hse06_ev": 4.28, "below_conduction_edge_in_hse06_ev": -0.56, "above_valence_edge_in_r2scan_ev": 3.28, "notes_on_hse06": ["Here it lies above the conduction edge, so charge −1 is at best metastable."]}, {"charges": "+2/0", "above_valence_edge_in_hse06_ev": 2.76, "below_conduction_edge_in_hse06_ev": 0.96, "above_valence_edge_in_r2scan_ev": 1.81}], "vertical_levels": [{"from_charge": "+1", "to_charge": "+2", "above_valence_edge_in_hse06_ev": 1.08, "below_conduction_edge_in_hse06_ev": 2.64}, {"from_charge": "+1", "to_charge": "0", "above_valence_edge_in_hse06_ev": 3.65, "below_conduction_edge_in_hse06_ev": 0.07}, {"from_charge": "0", "to_charge": "+1", "above_valence_edge_in_hse06_ev": -0.13, "below_conduction_edge_in_hse06_ev": 3.85, "notes_on_hse06": ["Here it lies within the valence band."]}, {"from_charge": "−1", "to_charge": "0", "above_valence_edge_in_hse06_ev": 3.01, "below_conduction_edge_in_hse06_ev": 0.71}], "u_by_charge_in_hse06_ev": {"+1": -1.53, "0": 2.28}, "states_in_hse06": [{"charge": "+2", "unpaired_electrons": 0, "lowest_of_the_charges_tried_at_fermi_levels": "below 2.76 eV", "formation_energy_in_r2scan_ev": -0.92, "correction_included_in_hse06_ev": 0.79, "bonds_of_the_added_Sb": "O at 1.92, O at 1.95, O at 1.96, O at 1.96, O at 1.97, O at 2.10 Å", "unpaired_electrons_tried_in_either_method": [0], "starts": {"HSE06": 1, "r²SCAN": 9}, "largest_force_ev_per_angstrom": 0.039, "relaxed_positions_of_atoms_that_moved_over_0.15_angstrom": {"Ga1": [8.47, 9.27, 8.94], "Ga5": [1.5, 2.38, 9.87], "Ga6": [2.59, 6.95, 6.36], "Ga7": [7.06, 1.97, 4.9], "Ga12": [4.35, 1.92, 5.67], "Ga13": [5.06, 5.95, 9.88], "Ga15": [0.79, 8.97, 5.14], "Ga16": [6.98, 4.41, 7.55], "Ga17": [3.83, 9.64, 5.84], "Ga21": [9.92, 5.96, 9.34], "Ga24": [4.3, 2.22, 2.55], "Ga27": [2.93, 7.92, 0.41], "Ga28": [2.36, 5.08, 10.44], "Ga34": [8.78, 2.02, 9.41], "Ga35": [8.66, 7.04, 5.84], "Ga36": [10.89, 3.44, 7.43], "Ga38": [0.72, 8.42, 8.41], "Ga41": [7.34, 7.02, 0.52], "O43": [9.19, 5.54, 4.82], "O50": [1.61, 8.42, 6.84], "O51": [7.43, 6.22, 6.96], "O54": [9.77, 1.97, 7.79], "O55": [1.97, 6.37, 4.7], "O58": [6.13, 1.01, 6.34], "O60": [2.98, 0.74, 5.37], "O61": [0.73, 3.04, 5.53], "O62": [2.69, 2.78, 3.23], "O64": [4.32, 2.37, 7.51], "O65": [3.51, 6.36, 11.03], "O66": [3.38, 3.71, 5.63], "O68": [1.02, 4.65, 3.2], "O70": [5.73, 6.26, 0.84], "O71": [2.6, 9.0, 4.53], "O72": [7.25, 3.62, 5.83], "O76": [0.34, 10.24, 8.43], "O77": [5.41, 10.05, 4.85], "O80": [1.96, 0.6, 9.99], "O81": [10.49, 1.97, 10.38], "O85": [2.27, 5.63, 7.52], "O86": [5.17, 5.06, 7.13], "O92": [9.75, 4.68, 8.13], "O93": [3.79, 4.49, 9.43], "O96": [0.67, 5.76, 10.26], "O99": [8.92, 6.0, 10.92], "O102": [2.17, 8.09, 2.05], "O103": [1.73, 3.19, 8.24], "O104": [1.76, 3.21, 0.61], "Sb105": [3.47, 4.13, 7.54]}}, {"charge": "+1", "unpaired_electrons": 1, "carriers": "on or beside the defect", "formation_energy_in_r2scan_ev": 1.63, "correction_included_in_hse06_ev": 0.32, "bonds_of_the_added_Sb": "O at 1.93, O at 1.94, O at 1.94, O at 1.99 Å", "atoms_with_most_spin": [{"atom": "Sb105", "spin": 0.37}, {"atom": "O66", "spin": 0.18, "from_the_added_atom_angstrom": 2.0, "bonds": "Ga at 1.83, Ga at 1.90, Sb at 1.99 Å"}, {"atom": "O64", "spin": 0.15, "from_the_added_atom_angstrom": 1.9, "bonds": "Ga at 1.87, Sb at 1.94, Ga at 1.95 Å"}], "unpaired_electrons_tried_in_either_method": [1], "starts": {"HSE06": 1, "r²SCAN": 17}, "largest_force_ev_per_angstrom": 0.04, "relaxed_positions_of_atoms_that_moved_over_0.15_angstrom": {"Ga3": [2.6, 4.64, 4.07], "Ga8": [5.99, 1.45, 8.23], "O51": [7.49, 6.25, 6.98], "O55": [1.79, 6.82, 4.5], "O64": [4.49, 2.09, 7.3], "O66": [2.96, 4.99, 5.83], "O76": [0.09, 9.94, 8.4], "O86": [5.42, 4.89, 6.99], "O93": [3.76, 4.5, 9.11], "Sb105": [3.78, 3.89, 7.28]}}, {"charge": "0", "unpaired_electrons": 0, "carriers": "on or beside the defect", "lowest_of_the_charges_tried_at_fermi_levels": "above 2.76 eV", "formation_energy_in_r2scan_ev": 2.71, "bonds_of_the_added_Sb": "O at 1.92, O at 1.95, O at 1.96 Å", "unpaired_electrons_tried_in_either_method": [0, 2], "starts": {"HSE06": 1, "r²SCAN": 23}, "largest_force_ev_per_angstrom": 0.022, "relaxed_positions_of_atoms_that_moved_over_0.15_angstrom": {"Ga5": [1.51, 2.38, 10.19], "Ga10": [8.57, 2.47, 1.97], "Ga16": [7.76, 4.32, 7.76], "Ga17": [3.48, 9.47, 5.95], "Ga18": [5.68, 7.2, 6.65], "Ga20": [10.24, 10.99, 7.34], "Ga21": [9.54, 6.08, 9.14], "Ga29": [6.81, 7.56, 3.62], "Ga31": [7.36, 10.0, 6.0], "Ga34": [8.85, 1.88, 9.56], "Ga35": [8.6, 7.07, 5.94], "Ga36": [10.97, 3.3, 7.71], "Ga37": [7.54, 4.78, 4.41], "Ga41": [7.15, 7.08, 0.62], "O42": [5.01, 7.21, 8.42], "O43": [9.1, 5.62, 4.82], "O44": [6.41, 4.72, 9.35], "O45": [9.91, 7.89, 8.92], "O51": [8.13, 6.24, 7.58], "O52": [7.86, 8.53, 4.86], "O56": [4.04, 7.55, 5.84], "O65": [3.26, 6.18, 10.52], "O67": [8.74, 9.95, 7.36], "O70": [5.44, 6.35, 0.66], "O71": [2.59, 9.14, 4.29], "O72": [7.34, 3.71, 5.99], "O76": [0.47, 10.11, 8.42], "O79": [8.34, 0.6, 4.83], "O80": [2.03, 0.61, 9.97], "O86": [6.61, 6.38, 5.31], "O91": [6.85, 5.75, 2.91], "O92": [9.56, 4.35, 8.39], "O93": [3.79, 4.66, 8.71], "O95": [7.41, 2.56, 8.52], "O100": [7.82, 3.12, 3.52], "O103": [1.47, 3.51, 8.76], "Sb105": [4.6, 4.27, 7.02]}}, {"charge": "−1", "unpaired_electrons": 1, "carriers": "on or beside the defect", "formation_energy_in_r2scan_ev": 5.98, "correction_included_in_hse06_ev": -0.1, "bonds_of_the_added_Sb": "O at 1.97, O at 2.01, O at 2.07, Ga at 2.97 Å", "atoms_with_most_spin": [{"atom": "Sb105", "spin": 0.32}, {"atom": "Ga18", "spin": 0.17, "from_the_added_atom_angstrom": 3.0, "bonds": "O at 1.88, O at 1.88, O at 1.89, O at 1.95, Sb at 2.97 Å"}], "unpaired_electrons_tried_in_either_method": [1], "starts": {"HSE06": 1, "r²SCAN": 40}, "largest_force_ev_per_angstrom": 0.032, "relaxed_positions_of_atoms_that_moved_over_0.15_angstrom": {"Ga6": [2.38, 6.75, 6.25], "Ga9": [9.95, 5.46, 1.18], "Ga10": [8.56, 2.47, 1.97], "Ga13": [4.91, 5.84, 9.58], "Ga14": [5.2, 5.3, 2.11], "Ga16": [7.72, 4.34, 7.75], "Ga17": [3.51, 9.48, 5.92], "Ga18": [5.61, 7.05, 6.69], "Ga21": [9.54, 6.08, 9.1], "Ga28": [2.03, 5.26, 9.21], "Ga29": [6.81, 7.57, 3.59], "Ga35": [8.56, 7.1, 5.91], "Ga36": [10.93, 3.28, 7.68], "Ga37": [7.54, 4.79, 4.39], "O42": [4.91, 7.29, 8.49], "O44": [6.4, 4.73, 9.36], "O45": [9.91, 7.89, 8.93], "O51": [8.15, 6.24, 7.57], "O52": [7.87, 8.57, 4.79], "O55": [1.77, 6.75, 4.44], "O56": [4.03, 7.56, 5.82], "O65": [3.23, 6.12, 10.47], "O66": [2.84, 4.91, 5.93], "O70": [5.39, 6.36, 0.62], "O72": [7.36, 3.71, 5.98], "O76": [0.4, 10.1, 8.38], "O79": [8.35, 0.6, 4.83], "O80": [2.01, 0.62, 9.9], "O85": [1.48, 6.42, 7.82], "O86": [6.65, 6.41, 5.25], "O91": [6.83, 5.74, 2.86], "O92": [9.54, 4.33, 8.38], "O93": [3.78, 4.71, 8.52], "O95": [7.39, 2.57, 8.53], "O96": [0.38, 5.71, 10.02], "O99": [8.67, 6.03, 10.83], "O100": [7.82, 3.12, 3.52], "O103": [1.46, 3.5, 8.71], "Sb105": [4.55, 4.28, 6.75]}}]}